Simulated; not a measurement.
{"step": "CHNCH* → HCN* + CH*", "face": "CoAl(110)", "about": "Part of a network of reactions for the thermal atomic layer deposition of CoAl on itself. The slab was cut from the crystal at rev-vdW-DF2's lattice (a = 2.839 Å), and is 6.2 Å thick, with its lowest 50% of atoms held and Al and Co outermost. It's the face that NiAl and RhAl have lowest in rev-vdW-DF2, and its surface energy is 5% above that of CoAl's own lowest, (210), at the middle of the film's range of chemical potentials. In rev-vdW-DF2's tests of this slab with Cl, CO and an adatom, a finer k-mesh than the energies' moved an energy of adsorption by up to 0.02 eV (0.8%), a wider cell (where the site was the same) by 0.006 eV (0.3%), and more held layers by 0.04 eV (1.9%), where the percentages are of those energies' mean size. The clean slab has no moment in rev-vdW-DF2, but r²SCAN+rVV10 has a magnetic state that is 41 meV an atom lower, which isn't used.", "method": "Plane-wave PAW DFT in our DFT code. rev-vdW-DF2 made the structures and vibrations, from starts that learned potentials proposed, and r²SCAN+rVV10, optB88-vdW and RPBE are single points on those structures. optB88-vdW is close kin to rev-vdW-DF2, so their agreement shows little, and RPBE has no dispersion, so it binds large fragments too weakly. A star marks what is adsorbed. Each fragment is alone in its cell on a clean face, where a film that grows is crowded and rough. Energies are electronic, with no zero-point energy unless they say so. The slab is Al32Co32, with its lowest 32 atoms held, in a cell of 0.91 nm² by 22.5 Å, with a dipole correction. Its k-mesh is 2×2 shifted for structures and 3×3 shifted for energies, which are extrapolated from a Gaussian smearing of 0.2 eV. Each energy had a search for lower electronic states. rev-vdW-DF2's also tested for a magnet, and the other methods have spin only where it found one. Wavenumbers are with the slab held still, so by the reduced mass the stretch of a bond to one of its atoms is too low, by up to about half where that atom is much the lighter. Reactants and products are each at their lowest found, and apart, from runs that aren't among those timed here. Atoms count as bonded within 1.22 times the sum of their covalent radii plus 0.1 Å, and hollows of different stacking aren't told apart.", "search": "The learned potential PET-MAD began 18 scans and 40 guesses with the bonds half made, and refined the lowest, which it also tried at 24 other places. Another learned potential climbed from 32 copies of the lowest tops. DFT tried 3 of the lowest paths, and a lower one may exist. Moves between sites and conformers are taken to be faster than the step. One calculator jumped between all these structures, which is the likely cause of any warning on its trajectory's energy.", "known_errors": ["Against 15 barriers of small molecules on Ru, Rh, Ir and NiAl, derived from measurements (three are those of functionals that match molecular beams, one of them RPBE), the mean absolute error was 0.41 eV (46% of the mean size) in rev-vdW-DF2, 0.50 (55%) in r²SCAN+rVV10, 0.35 (39%) in optB88-vdW and 0.16 (18%) in RPBE. On average rev-vdW-DF2 put the 7 from the gas 0.56 eV (77%) too low, the 5 splittings on the surface 0.29 eV (31%) too low and the 3 recombinations 0.28 eV (22%) too high. In rev-vdW-DF2, 29 differences between them of over 0.2 eV (0.87 on average) were 58% off, and 86% had the right sign. So rev-vdW-DF2 missed our pass mark (0.2 eV and 25%, with differences under 50% off and 85% right in sign). RPBE met it. Trends between faces are barely tested. No measured case had a halogen, a precursor or a large ligand, or was on Mo or a silicide.", "A random 162 steps were searched again on PET-MAD alone, about three times as hard and from another seed. In rev-vdW-DF2 its top was over 0.1 eV lower (about 14% of a typical barrier) in 24, and that much higher in 11. Only 10 of the lower ones were converged saddles that lead to the products, and those were at most 0.5 eV lower.", "As a test of the program alone, VASP made r²SCAN+rVV10 single points on the same structures for 1099 steps of smaller fragments without spin. Its barriers differed from our DFT code's by a mean 0.004 eV (0.6% of their mean size), and by at most 0.03."], "outcome": "The top is a saddle that was converged on DFT's forces, with a negative curvature along its mode. DFT relaxations from its two sides gave the structures before and after it. Those could stop at 0.05 eV/Å, so either may be a shelf and no true minimum.", "top_above_the_reactants_eV": {"rev-vdW-DF2": 0.5, "r²SCAN+rVV10": 0.46, "optB88-vdW": 0.56, "RPBE": 0.4, "range": "0.16 eV, 33% of their mean size (0.10 eV without RPBE)"}, "reaction_energy_eV": {"rev-vdW-DF2": -1.31, "r²SCAN+rVV10": -1.57, "optB88-vdW": -1.25, "RPBE": -1.33, "range": "0.32 eV, 23% of their mean size (0.32 eV without RPBE)", "signs": "agree"}, "rates": {"about": "By transition-state theory, at kT/h over the highest in free energy of the top and the two sides, with no tunnelling, diffusion or count of equivalent paths. Where two fragments meet, a constant is per site, and is to be multiplied by both coverages. The adsorbate's atoms vibrate harmonically on a rigid slab, with imaginary modes and those under 50 cm⁻¹ raised to that, which understates the entropy of what is loosely bound.", "°C": [200, 300, 400], "forward": {"rev-vdW-DF2_zero_point_change_to_the_top_eV": -0.09, "rev-vdW-DF2_prefactor_over_the_top_at_300_°C_per_s": "1.8e+13", "log10_rate_constant_per_s": {"rev-vdW-DF2": [8.8, 9.7, 10.3], "r²SCAN+rVV10": [9.2, 10.0, 10.5], "optB88-vdW": [8.1, 9.1, 9.8], "RPBE": [9.8, 10.5, 11.0], "range": [1.7, 1.4, 1.2], "range_without_RPBE": [1.1, 0.9, 0.7]}}, "backward": {"rev-vdW-DF2_zero_point_change_to_the_top_eV": -0.02, "rev-vdW-DF2_prefactor_over_the_top_at_300_°C_per_s": "7.4e+12", "log10_rate_constant_per_s": {"rev-vdW-DF2": [-6.1, -2.8, -0.4], "r²SCAN+rVV10": [-8.6, -4.9, -2.2], "optB88-vdW": [-6.3, -2.9, -0.5], "RPBE": [-5.4, -2.2, 0.0], "range": [3.2, 2.7, 2.2], "range_without_RPBE": [2.5, 2.1, 1.8]}}}, "in_rev-vdW-DF2": {"apart": {"CHNCH*": "C to 1 Al and 1 Co; N to 1 Al and 1 Co; C to 1 Al and 2 Co", "CH*": "C to 2 Al and 2 Co", "HCN*": "C to 1 Al and 2 Co; N to 1 Al and 2 Co"}, "along_the_path": {"before": {"eV_against_the_top_on_the_structures_mesh": -0.5, "parting_C1–N3_Å": 1.42, "bonded": "C to 1 Al and 2 Co; N to 1 Al and 1 Co; C to 1 Al and 1 Co"}, "top": {"eV_against_the_top_on_the_structures_mesh": 0.0, "parting_C1–N3_Å": 1.81, "bonded": "C to 2 Al and 2 Co; N to 2 Al and 1 Co; C to 1 Al and 2 Co"}, "after": {"eV_against_the_top_on_the_structures_mesh": -0.46, "parting_C1–N3_Å": 2.51, "bonded": "C to 1 Al and 2 Co (×2); N to 2 Al and 1 Co"}}, "at_the_top": {"bonds_to_the_slab_Å": {"C1–Co(s)": [1.83, 1.94], "C1–Al(s)": [2.39, 2.45], "N3–Co(s)": [1.92], "N3–Al(s)": [2.03, 2.18], "C4–Co(s)": [1.98, 2.01], "C4–Al(s)": [2.23]}, "own_bonds_Å": {"C1–H2": 1.1, "C1–N3": 1.81, "N3–C4": 1.4, "C4–H5": 1.1}, "bader_charge_e": -1.94, "bader_charges_e": {"C1": -0.59, "H2": 0.07, "N3": -1.31, "C4": -0.17, "H5": 0.06}, "work_function_eV": {"clean": 5.0, "with_it": 4.62}, "d_band_centre_of_the_bonded_atoms_when_clean_eV": -0.72, "moment_of_the_cell_μB": 0.84, "largest_move_of_a_slab_atom_Å": 0.29, "wavenumbers_cm-1": "423i 156 247 360 419 469 521 588 734 783 953 1013 1148 2931 2993", "structure_Å": "C1 0.00 0.00 1.21; H2 0.31 -0.13 2.25; N3 -0.14 1.81 1.23; C4 1.13 2.39 1.30; H5 1.64 2.26 2.27; Al(s) -1.73 1.31 0.08; Al(s) 1.68 -1.21 0.01; Co(s) 0.93 1.03 -0.16; Co(s) -0.81 -0.97 -0.11; Al(s) -0.21 3.59 -0.02; Co(s) 2.21 3.32 -0.07"}}, "doubts": ["Some of these results are doubtful; see the notes after them."], "notes_on_the_results": {"doubts": ["The top has a moment, but r²SCAN+rVV10 would make the whole slab a magnet. So that method ran without spin, and its energy includes rev-vdW-DF2's change with spin, of -0.01 eV."]}, "run_times": ["a search for a fragment's poses with the learned potential PET-MAD (69 atoms): 255 s on 16 vCPUs (AMD EPYC).", "a search for a step's saddles with the learned potential PET-MAD (69 atoms): 423 s on 16 vCPUs (Intel Xeon).", "rev-vdW-DF2 search for a saddle and its ends in our DFT code, with the learned potential PET-MAD choosing the steps (69 atoms): 359 s on 16 vCPUs (AMD EPYC).", "rev-vdW-DF2 relaxation of a slab in our DFT code (64 atoms): 17 s on 16 vCPUs (AMD EPYC).", "rev-vdW-DF2 single point on a slab in our DFT code, with a search for lower electronic states, 4 runs (64 to 69 atoms): 11 to 1,026 s each on 16 vCPUs (AMD EPYC, Intel Xeon).", "r²SCAN+rVV10 single point on a slab in our DFT code, with a search for lower electronic states, 2 runs (64 to 69 atoms): 62 to 292 s each on 16 vCPUs (AMD EPYC, Intel Xeon).", "optB88-vdW single point on a slab in our DFT code, with a search for lower electronic states, 2 runs (64 to 69 atoms): 23 to 342 s each on 16 vCPUs (AMD EPYC).", "RPBE single point on a slab in our DFT code, with a search for lower electronic states, 2 runs (64 to 69 atoms): 15 to 426 s each on 16 vCPUs (AMD EPYC).", "searches for saddles and their ends with a learned potential, and not DFT (69 atoms): 17 s on one shared H100.", "rev-vdW-DF2 force constants of an adsorbate by finite differences in our DFT code (69 atoms): 486 s on 16 vCPUs (Intel Xeon)."]}